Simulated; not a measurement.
{"formula": "MoPd9Au2", "space_group": "P4/mmm", "property": "Mössbauer parameters", "of": {"nucleus": "197Au"}, "method": {"name": "r²SCAN", "program": "dft", "known_error": "Those of linear gold(I) were 11 to 38% too small, and those of square-planar gold(III) up to 1.9 mm/s off, most of all where the measured one is near zero. These runs use the DFT code's usual PAW data, as the ground state did."}, "notes": ["The hyperfine field rests on the calculated magnetic order, leaves out its orbital and dipolar parts, which can be as large, and isn't given as a value. It has hardly been tested at this nucleus, and may be several times off.", "Spin–orbit coupling is left out, which can move the gradients at and beside Au. In our tests it moved some heavy elements' by next to nothing, and Bi's in Bi₂Se₃ by over half.", "The gradients are those of the magnetic state, whose order, uneven filling of the orbitals or slight distortion can give a site a gradient or an asymmetry that the structure's symmetry forbids."], "caution": "The crystal's structure or ground state is in some doubt; see the notes after the results.", "structure": {"cell": {"a": 3.931, "c": 11.906}, "sites": [["Mo", "1a", 0, 0, 0], ["Pd", "1c", 0.5, 0.5, 0], ["Pd", "2e", 0, 0.5, 0.5], ["Pd", "2h", 0.5, 0.5, 0.3274], ["Pd", "4i", 0, 0.5, 0.1568], ["Au", "2g", 0, 0, 0.332]], "relaxed_in": "r²SCAN", "starting_structure": "a calculated one from the Alexandria database"}, "values": {"sites": {"Au": {"isomer_shift_mm_per_s": null, "quadrupole_splitting_mm_per_s": 0.3, "Vzz_1e21_V_per_m2": 2.86, "asymmetry": 0, "Vzz_axis": "along c", "contact_hyperfine_field_T": null}}}, "ground_state": {"method": "r²SCAN", "program": "dft", "energy_above_hull_meV_per_atom": 25, "magnetic_order": "antiferromagnetic", "kind_of_order_is_decided_in_this_method": false}, "notes_on_the_results": {"notes": ["The parameters are for atoms at rest. Velocities are for the γ ray of 77.3 keV. The splitting has the sign of eQVzz, for the ground level's tabulated quadrupole moment Q of +547 mb (Stone, IAEA, INDC(NDS)-0833, 2021).", "At Au the isomer shift comes out as +1.36 mm/s.", "At Au the calculation gives a contact hyperfine field of size 1.5 T.", "By Löwdin's projections in the DFT code, Au's d orbitals hold 9.71 electrons, and dxy + dx²−y² − (dxz + dyz)/2 − dz² is +0.01, with z along the axis of Vzz. These counts move charge from anions to cations, so they compare only between sites with like neighbours, and to about 0.03 electron. A positive imbalance makes Vzz more positive, but uneven p orbitals, which aren't counted, often outweigh it.", "The isomer shift is against a source in Pt, from the density at the nucleus by a straight line that is fitted to the measured shifts of 12 sites. It misses those by nearly a fifth of their range, so the shift isn't given as a value.", "The remaining notes are on the crystal's structure and ground state.", "The magnetic order is undecided, since the lowest states are too close to rank with confidence. DFT often gives a metal weak moments that the real one lacks, so this one's may not be real."]}, "run_times": {"this_property": ["r²SCAN single point with electric field gradients (24 atoms, 512 k-points, spin-polarised): 5.0 min on 16 vCPUs (Intel Xeon).", "r²SCAN single point with electric field gradients on a coarser k-mesh as a check (24 atoms, 243 k-points, spin-polarised): 2.9 min on 16 vCPUs (Intel Xeon).", "r²SCAN single point (24 atoms, 400 k-points, spin-polarised): 2.5 min on 16 vCPUs (AMD EPYC).", "Together these used 2.8 vCPU-hours."]}}